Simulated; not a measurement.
{"formula": "CaBiO3", "space_group": "R3", "property": "spontaneous polarisation and its reversal", "method": {"name": "r²SCAN, with a search for a non-polar structure from which the Berry phase could be followed, at 0 K", "program": "The DFT code, with our own scripts for that search", "known_error": "In our tests on eight crystals a second program repeated the reference's energy within about 4 meV per atom, but those references all had sound paths to their crystals, and lay less than 200 meV per atom above them."}, "notes": ["The reference was relaxed with its symmetry held, and is given with its own axes, origin and order of sites.", "The search went on to far references, which take a large shear, or a shift of over 1.2 Å for some atom or 0.56 Å as a root mean square.", "Of three far references that were found, DFT was given only the two that a learned potential, PET-OMat, chose after relaxing each itself. No value here is the potential's.", "The values leave out spin–orbit coupling.", "The remaining notes are on the crystal's structure and ground state.", "The gap in r²SCAN is typically 20 to 30% too narrow, by our tests."], "caution": "Some of these results are doubtful; see the notes after them.", "values": {"spontaneous_polarisation_μC_per_cm2": null, "switching_barrier_upper_bound_meV_per_atom": null, "polar_well_depth_upper_bound_meV_per_atom": null, "ideal_switching_field_upper_bound_MV_per_cm": null, "reference_energy_above_the_crystal_meV_per_atom": 76.4, "reference_structure": {"space_group": "R32", "cell": {"a": 5.847, "c": 15.281}, "sites": [["Ca", "6c", 0, 0, 0.1094], ["Bi", "6c", 0, 0, 0.3951], ["O", "9d", 0.307, 0, 0], ["O", "9e", 0.728, 0, 0.5]]}}, "structure": {"cell": {"a": 5.881, "c": 14.836}, "sites": [["Ca", "3a", 0, 0, 0], ["Ca", "3a", 0, 0, 0.2218], ["Bi", "3a", 0, 0, 0.5028], ["Bi", "3a", 0, 0, 0.7159], ["O", "9b", 0.0677, 0.3403, 0.7813], ["O", "9b", 0.0711, 0.6801, 0.2821]], "relaxed_in": "r²SCAN", "starting_structure": "a calculated one from the Open Quantum Materials Database"}, "ground_state": {"method": "r²SCAN", "program": "dft", "energy_above_hull_meV_per_atom": 0, "magnetic_order": "none"}, "notes_on_the_results": {"notes": ["No polarisation or barrier is given. The reference is a non-polar structure halfway to the reversed crystal, but it has no gap, or one under 0.15 eV, in r²SCAN (whose gaps are usually too narrow). Each atom is taken straight to a nearby place of its kind in the reversed copy, so routes on which a group turns far, and most on which layers slide, aren't tried.", "With no path to it, a reference this high says little of how firmly the crystal is polar, and no depth is given for the polar well.", "A far one, in space group C2/c, lies 218 meV per atom above the crystal. It gives no polarisation, since it has no gap, or one under 0.15 eV, in r²SCAN (whose gaps are usually too narrow).", "A far one, in space group P-1, lies 253 meV per atom above the crystal. It gives no polarisation, since it has no gap, or one under 0.15 eV, in r²SCAN (whose gaps are usually too narrow)."]}, "run_times": {"this_property": ["r²SCAN relaxation (10 atoms, 4×4×4 k-mesh, 6 steps): 9 s on 4 vCPUs (AMD EPYC).", "r²SCAN relaxation, 6 runs (10 atoms): from 9 s (320 k-points, 5 steps) to 31 s (630 k-points, 6 steps) on 16 vCPUs (AMD EPYC), summing to 98 s.", "r²SCAN single point (10 atoms, 320 k-points): 13 s on 4 vCPUs (AMD EPYC).", "r²SCAN single point (10 atoms, 560 k-points): 14 s on 16 vCPUs (AMD EPYC).", "r²SCAN single point with band energies, 4 runs (10 atoms, 162 k-points): from 11 s (bands at 28 k-points) to 33 s (bands at 103 k-points) on 4 vCPUs (AMD EPYC), summing to 81 s.", "r²SCAN single point with band energies (10 atoms, 162 k-points, bands at 530 k-points): 27 s on 16 vCPUs (AMD EPYC).", "The learned potential PET-OMat, screening of polarisation-switching paths (10 atoms, 3 paths): 13 s on 4 vCPUs (Intel Xeon).", "Together these used 45 vCPU-minutes."]}}